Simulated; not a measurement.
{"formula": "Sr6ZnIr2O12", "space_group": "C2/m", "property": "electric field gradients and quadrupole couplings", "method": {"name": "r²SCAN", "program": "dft", "known_error": "These runs use the DFT code's usual PAW data, as the ground state did."}, "notes": ["The gradients are for atoms at rest. Vzz is the tensor's principal value of largest size. A coupling is the size of eQVzz/h, for the isotope's tabulated quadrupole moment Q (Stone, IAEA, INDC(NDS)-0833, 2021). A site's number counts its element's sites in the structure's order.", "Spin–orbit coupling is left out, which can move the gradients at and beside Ir. In our tests it moved some heavy elements' by next to nothing, and Bi's in Bi₂Se₃ by over half.", "The gradient at Ir depends on how its open d shell is filled, which spin–orbit coupling, left out here, can change. In our tests on four salts of Fe with nearly degenerate d orbitals, the splittings were mostly 1.6 to 3 times too large.", "The remaining notes are on the crystal's structure and ground state.", "The magnetic orders were compared without spin–orbit coupling, which is strong on Ir, and can change which is lowest.", "r²SCAN can choose the wrong magnetic order, or give one to a crystal that really has none."], "caution": "The crystal's structure or ground state is in some doubt; see the notes after the results.", "structure": {"cell": {"a": 16.703, "b": 5.559, "c": 6.887, "beta": 113.81}, "sites": [["Sr", "4i", 0.1111, 0, 0.7076], ["Sr", "4i", 0.207, 0, 0.293], ["Sr", "4i", 0.452, 0, 0.7134], ["Zn", "2a", 0, 0, 0], ["Ir", "4i", 0.3319, 0, 0.0006], ["O", "4e", 0.25, 0.25, 0], ["O", "4i", 0.0551, 0, 0.3285], ["O", "4i", 0.2801, 0, 0.6794], ["O", "4i", 0.387, 0, 0.3202], ["O", "8j", 0.0873, 0.2597, 0.001]], "relaxed_in": "r²SCAN", "starting_structure": "a guess, made by putting other elements into another crystal's structure, and relaxing or resizing it with learned potentials"}, "values": {"sites": {"Sr1": {"Vzz_1e21_V_per_m2": -6.62, "asymmetry": 0.11, "isotope": "87Sr", "quadrupole_coupling_size_MHz": 48.8, "highest_NQR_line_MHz": 8.13}, "Sr2": {"Vzz_1e21_V_per_m2": -4.15, "asymmetry": 0.19, "isotope": "87Sr", "quadrupole_coupling_size_MHz": 30.6, "highest_NQR_line_MHz": 5.09}, "Sr3": {"Vzz_1e21_V_per_m2": 3.36, "asymmetry": 0.32, "isotope": "87Sr", "quadrupole_coupling_size_MHz": 24.8, "highest_NQR_line_MHz": 4.09}, "Zn": {"Vzz_1e21_V_per_m2": -6.1, "asymmetry": 0.02, "isotope": "67Zn", "quadrupole_coupling_size_MHz": 18.0, "highest_NQR_line_MHz": 5.4}, "Ir": {"Vzz_1e21_V_per_m2": 19.5, "asymmetry": 0.41, "Vzz_axis": "towards a neighbouring O", "isotope": "191Ir", "quadrupole_coupling_size_MHz": 385, "highest_NQR_line_MHz": 198}, "O1": {"Vzz_1e21_V_per_m2": 9.77, "asymmetry": 0.03, "isotope": "17O", "quadrupole_coupling_size_MHz": 6.05, "highest_NQR_line_MHz": 1.81}, "O2": {"Vzz_1e21_V_per_m2": 1.67, "asymmetry": 0.53, "isotope": "17O", "quadrupole_coupling_size_MHz": 1.04, "highest_NQR_line_MHz": 0.296}, "O3": {"Vzz_1e21_V_per_m2": 8.63, "asymmetry": 0.1, "isotope": "17O", "quadrupole_coupling_size_MHz": 5.34, "highest_NQR_line_MHz": 1.6}, "O4": {"Vzz_1e21_V_per_m2": 8.94, "asymmetry": 0.12, "isotope": "17O", "quadrupole_coupling_size_MHz": 5.53, "highest_NQR_line_MHz": 1.65}, "O5": {"Vzz_1e21_V_per_m2": 11.7, "asymmetry": 0.29, "isotope": "17O", "quadrupole_coupling_size_MHz": 7.27, "highest_NQR_line_MHz": 2.15}}}, "ground_state": {"method": "r²SCAN", "program": "dft", "energy_above_hull_meV_per_atom": 4, "magnetic_order": "antiferromagnetic"}, "notes_on_the_results": {"notes": ["By Löwdin's projections in the DFT code, Ir's d orbitals hold 6.77 electrons, and dxy + dx²−y² − (dxz + dyz)/2 − dz² is +0.34, with z along the axis of Vzz. These counts move charge from anions to cations, so they compare only between sites with like neighbours, and to about 0.03 electron. A positive imbalance makes Vzz more positive, but uneven p orbitals, which aren't counted, often outweigh it.", "The gradient at Ir is less sure than the known error says.", "The gradients are those of the magnetic state, whose order, uneven filling of the orbitals or slight distortion can give a site a gradient or an asymmetry that the structure's symmetry forbids. Where it makes a site's atoms differ, the largest is given. Vzz runs from −7.1 to +19.5 at Ir, from −6.62 to −6.39 at Sr1, from −4.15 to −3.86 at Sr2, from −2.33 to +3.36 at Sr3, from +8.86 to +9.77 at O1 and from +9.3 to +11.7 at O5. An NQR line leaves out the hyperfine field of that order, which would split it.", "The remaining notes are on the crystal's structure and ground state.", "In its magnetic order, a distortion strains the crystal by up to 0.3% and shifts atoms by up to 0.04 Å, which is averaged out in the structure that is given.", "Without a U, the gap in r²SCAN of a compound with moments on an open d shell can be several times too narrow.", "By the formula's charges, its Ir has four 5d electrons, and in an octahedron spin–orbit coupling usually leaves such an ion with no moment (J = 0). So the real crystal may well have no moments on Ir, and no order of them. In our tests K₂OsBr₆ and Ba₂YIrO₆ kept their moments even with the coupling, though both are really non-magnetic (Warzanowski et al., doi:10.1103/PhysRevB.108.125120, 2023; and Hammerath et al., arXiv:1707.06027, 2017).", "We don't give the band gap with spin–orbit coupling, which is in doubt."]}, "run_times": {"this_property": ["r²SCAN single point with electric field gradients (84 atoms, 72 k-points, spin-polarised): 3.0 min on 60 vCPUs (Intel Xeon).", "r²SCAN single point (84 atoms, 72 k-points, spin-polarised): 22 min on 16 vCPUs (AMD EPYC).", "Together these used 8.8 vCPU-hours."]}}